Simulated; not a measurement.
{"formula": "Cd4SeS3", "space_group": "R3m", "property": "orbital make-up of the electronic states", "method": {"name": "r²SCAN+rVV10, with Löwdin's projections of the states", "program": "our DFT code", "known_error": "In our tests on 61 crystals, our DFT code and VASP agreed within 0.05 eV on a centre and 1 point on a share nine times in ten, but another choice of orbitals often changes a share by 10 to 60% of itself, and typically moves a centre by 0.1 eV, or by 0.3 for an early metal's d and 0.7 for a metal's p."}, "notes": ["Our DFT code projects the states on free atoms' orbitals, made orthogonal by Löwdin's method, and our own script averages over energy, so counts and shares are approximate.", "A shell's centre is the mean energy of the middle 80% of its filled states, over all its element's atoms, and its marks are the means around their 10% and 90% points. Its count includes its share of the bonds, so a formally empty shell has one too.", "In our tests against measurement (in arXiv:1505.05245 and arXiv:2007.11150), r²SCAN put the d states of Zn and Cd 1.6 to 3.2 eV too high.", "Energies are from the valence-band top, and states are counted down to −17 eV. A shell may have gaps between its marks, so its centre is a mean and needn't be a level. Weight in a distant band can pull a mark far out, and the centre too.", "The shares of the highest filled and the lowest empty state are means over any states that are degenerate with them. Those within 0.3 eV can differ, since a flatter band nearby can outweigh that state.", "These states are calculated without spin–orbit coupling, which would split Se 4p.", "The remaining notes are on the crystal's structure and ground state.", "The gap in r²SCAN+rVV10 is typically 20 to 30% too narrow, by our tests."], "caution": "Some of these results are doubtful; see the notes after them.", "structure": {"cell": {"a": 4.179, "c": 40.997}, "sites": [["Cd", "3a", 0, 0, 0], ["Cd", "3a", 0, 0, 0.2447], ["Cd", "3a", 0, 0, 0.4964], ["Cd", "3a", 0, 0, 0.7481], ["Se", "3a", 0, 0, 0.3091], ["S", "3a", 0, 0, 0.0617], ["S", "3a", 0, 0, 0.5582], ["S", "3a", 0, 0, 0.8099]], "relaxed_in": "r²SCAN+rVV10", "starting_structure": "a calculated one from the Alexandria database"}, "values": {"filled_shells": {"Cd 4d": {"electrons_per_atom": 10.0, "centre_eV": -7.84, "lower_mark_eV": -8.1, "upper_mark_eV": -7.3}, "Se 4p": {"electrons_per_atom": 5.2, "centre_eV": -1.93, "lower_mark_eV": -4.7, "upper_mark_eV": -0.6}, "S 3p": {"electrons_per_atom": 5.2, "centre_eV": -2.33, "lower_mark_eV": -5.1, "upper_mark_eV": -1.0}}, "shares_within_0.3_eV_of_the_valence_band_top_percent": {"Se 4p": 72, "S 3p": 19, "Cd 4d": 6, "the rest": 2}, "shares_within_0.3_eV_of_the_conduction_band_bottom_percent": {"S 3p": 6, "Se 4p": 2, "the rest": 91}, "shares_of_the_highest_filled_state_percent": {"Se 4p": 77, "S 3p": 15, "Cd 4d": 6, "the rest": 1}, "shares_of_the_lowest_empty_state_percent": {"the rest": 100}}, "ground_state": {"method": "r²SCAN+rVV10", "program": "our DFT code", "energy_above_hull_meV_per_atom": 7, "magnetic_order": "none"}, "notes_on_the_results": {"notes": ["The rest of the states lies in shells that aren't named, such as most elements' outer s, or in no orbital, as between the atoms. At the conduction-band bottom it is so large that the named shells are a poor description. Most metals' empty p shells aren't projected on, so their neighbours' counts and shares take in part of that weight.", "The remaining notes are on the crystal's structure and ground state.", "Another structure of this formula, one from Alexandria in space group Pmn2_1, lies 5 meV per atom below the crystal."]}, "run_times": {"this_property": ["Our DFT code, r²SCAN+rVV10 single point with density of states (8 atoms, 7×7×7 k-mesh, 15×15×15 k-mesh for the density of states): 46 s on 16 vCPUs (Intel Xeon)."]}}